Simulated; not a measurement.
{"formula": "LiGaGe", "space_group": "P6_3mc", "property": "surface energy and work function", "of": {"face": "(1 0 -1 1)", "terminations": ["Ga, with LiGe at 1.46 Å beneath it as cut", "Li, with Ga at 0.42 Å beneath it as cut"]}, "method": {"name": "r²SCAN on a slab", "program": "dft", "known_error": "In our r²SCAN tests, work functions were 0.2 eV too low on average and up to 0.7 (37 faces of 16 crystals), and five elements' mean surface energies within 21% of measurement; compounds' are untested."}, "notes": ["The surface stress is rough: in our test on one face of a metal, it went from 0.8 to 1.9 N/m with the mesh and the thickness.", "The slab's two sides differ, so its energy and stress are their means, and any pair of numbers is in the order of the terminations.", "The slab is bare and stoichiometric. A learned potential (PET-OMat) chose its cut and starting positions, from which r²SCAN relaxed it, with its middle held. A reconstruction may have been missed, and no other thickness was tried.", "The remaining notes are on the crystal's structure and ground state.", "A real form can lie above another if it is made at high pressure or temperature. DFT can also misrank two forms, as r²SCAN puts rutile above anatase, and hcp Co above bcc."], "caution": "Some of these results are doubtful; see the notes after them.", "structure": {"cell": {"a": 4.171, "c": 6.792}, "sites": [["Li", "2a", 0, 0, 0], ["Ga", "2b", "1/3", "2/3", 0.2009], ["Ge", "2b", "1/3", "2/3", 0.8164]], "relaxed_in": "r²SCAN", "starting_structure": "a measured one from the Crystallography Open Database", "slab": {"atoms": 30, "thickness_A": 15.9, "surface_cell": {"a": 4.17, "b": 7.97, "gamma": 74.8}}}, "values": {"mean_surface_energy_J_per_m2": 0.89, "work_function_eV": [3.89, 3.42], "mean_tensile_surface_stress_averaged_over_directions_N_per_m": 0.8, "outer_atoms_move_out_from_slab_middle_A": [{"Ga": -0.45}, {"Li": -0.36}]}, "ground_state": {"method": "r²SCAN", "program": "dft", "energy_above_hull_meV_per_atom": 9, "magnetic_order": "none"}, "notes_on_the_results": {"notes": ["Relaxing forms new Ga–Ge bonds of 2.71 Å in place of severed ones.", "It moves Ga atoms by up to 1.5 Å, so the values are of a face that has rearranged, and may no longer end as it was cut.", "The cut breaks 9.4 Ga–Ge (2.53 to 2.61 Å), 9.4 Li–Ga (2.77 Å) and 6.2 Li–Ge (2.71 Å) bonds per nm², besides 12.5 Li–Ga (3.15 Å), 9.4 Li–Ge (3.23 Å) and 3.1 Li–Li (3.40 Å) contacts, for the two new faces together.", "Another cut of this face gives 0.89 J/m², as the mean of its two sides.", "The remaining notes are on the crystal's structure and ground state.", "The crystal lies 9 meV per atom above another structure of this formula, one built by analogy with a form of LiAlGe, in space group F-43m.", "The ground state's bands, in r²SCAN, touch or overlap only slightly, and that functional can close a real gap."]}, "run_times": {"this_property": ["The learned potential PET-OMat, first guess at the structure, which DFT may not use (6 atoms): 7 s on 4 vCPUs (Intel Xeon).", "The learned potential PET-OMat, screening and relaxations of candidate slabs, 3 runs (at most 112 atoms): from 72 s (1 face) to 4.3 min (12 faces) on 16 vCPUs (AMD EPYC), summing to 7.1 min.", "r²SCAN relaxation in a fixed cell, 2 runs (cell with vacuum): 16 s (12 atoms, 81 k-points, 5 steps) and 71 s (24 atoms, 54 k-points, 6 steps) on 4 vCPUs (AMD EPYC).", "r²SCAN relaxation in a fixed cell, 3 runs (cell with vacuum): from 41 s (24 atoms, 54 k-points, 6 steps) to 2.7 min (60 atoms, 25 k-points, 7 steps) on 16 vCPUs (AMD EPYC), summing to 4.3 min.", "r²SCAN single point, 5 runs: from 10 s (6 atoms, 1,690 k-points) to 97 s (6 atoms, 1,911 k-points) on 4 vCPUs, summing to 4.5 min.", "r²SCAN single point, 4 runs: from 32 s (24 atoms, 104 k-points, cell with vacuum) to 2.4 min (60 atoms, 49 k-points, cell with vacuum) on 16 vCPUs (AMD EPYC), summing to 4.5 min.", "Together these used 4.7 vCPU-hours.", "These runs were for 5 cuts of its faces together."]}}